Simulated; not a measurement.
{"film": "amorphous Zn₂SiO₄", "guest": "Au", "charge": "+1", "method": "Plane-wave PAW DFT in our DFT code, at Γ, in fixed periodic cells with one added atom of the guest. Many starts were proposed by a learned potential, and r²SCAN found every structure here, with a cutoff of 330 eV, coarse grids and a held total spin. Energies are single points at those structures, with a free spin and the program's search for lower electronic states, in r²SCAN, r²SCAN+rVV10 and PBEsol at 570 eV, and in HSE06 and DD-PBE0 at 510 eV. (The cutoffs are smooth, and the program's warnings quote their upper ends, 10% higher.) Another method may prefer another site, spin or path than r²SCAN's. DD-PBE0 is PBE0 with 1/ε∞ of exact exchange, here 0.32. A full shell with a wide gap was tested for a magnetic state only in r²SCAN. There is no spin–orbit coupling, and no thermal or zero-point term. A cell's highest filled and lowest empty Kohn–Sham levels are given where they lie at the guest, shifted for its images, which can put them outside the gap.", "cells": "The film is modelled by 5 periodic cells, with no surface, which were chosen from 8 for a low energy and a wide gap. They were quenched from the melt, with springs to keep hot anions from pairing: 5 by the learned potential NEP89, under 1 GPa, at a median of about 8 K/ps. The learned potential PET-MAD-S 1.6 then annealed each briefly and kept whichever of 320 or more local disturbances lowered it, and r²SCAN+rVV10 relaxed it to zero stress. This record uses 2 of them.", "check_against_measurements": "This film and charge haven't been checked. In the method's main check, which it missed, singly charged ions' barriers in SiO₂ and As₂Se₃ were about a quarter too low. Six looser comparisons were from 56% too low to 31% too high, and four disputed or doubtful measurements were missed by factors of 2 to 9.", "known_errors": "Cells' barriers scatter by a median 21% of their mean. A missed chain leaves a barrier too high, and a missed site too low. Searched twice as hard from another seed, 11 barriers under 2.8 eV moved by a mean of 7% (37% at worst). Higher ones are usually too high: 11 moved by a mean of 12% (39% at worst), mostly downwards. The RPA, at r²SCAN's structures, differed from 113 full shells' barriers by a mean of 4%, and VASP's r²SCAN from 14 barriers by 1%. In cells four times as large, 9 barriers at charge +1 moved by a mean of 1.4%, and 3 other saddles weren't found again. Real films have rarer and deeper traps, and other defects, than a few small cells do.", "film_alone": {"atoms_in_a_cell": {"O": 64, "Si": 16, "Zn": 32}, "density_g_per_cm3": 4.56, "r²SCAN_permittivity_at_Γ_as_a_median_of_three_cells": {"static": 9.92, "optical": 3.15}, "gap_at_Γ_eV": {"r²SCAN": 2.85, "r²SCAN+rVV10": 2.79, "PBEsol": 2.27, "HSE06": 4.15, "DD-PBE0": 5.62}}, "definitions": "A cell's barrier is the highest top on the lowest chain of hops found that takes the guest from its lowest site to a site at least 10 Å away, and counts from the lowest site. The search, in r²SCAN, pulled the guest from the low sites in many directions, ran elastic bands between some of them, converged the saddles that mattered, and relaxed to both sides of each. The other methods were run only at the first site and r²SCAN's one or two highest tops, so they can miss their own highest. It's that atom's own barrier, with no field and no other defect. The charge is the whole cell's, and the barrier has no correction for its images. The film's strain energy is that of its atoms as they stand, with the guest taken away, over the untouched film. Its lasting change compares the last site with the first, each emptied and relaxed. Two of the film's atoms count as bonded up to 0.33 Å over their covalent radii's sum, unless both are Si, Ge, B or P and they share two or more N, O or C neighbours. A bond is listed as broken or made only if their distance also changes by over 0.5 Å, and a metal's contacts with metals, Si or Ge aren't listed.", "this_charge's_mean_energy_over_the_stablest_at_mid-gap_eV": {"r²SCAN": 0.0, "HSE06": 0.0}, "mean_barrier_eV": {"r²SCAN": 2.53, "r²SCAN+rVV10": 2.52, "PBEsol": 2.38, "HSE06": 2.63, "DD-PBE0": 2.64}, "methods_spread_percent_of_r²SCAN's": 10, "methods_agree_on_the_cells'_order": true, "rates": {"about": "log₁₀ of the rate a second of such a move, from each method's mean barrier, with an assumed prefactor of 10¹³ a second, no field, and the film and the charge unchanged. An error of 0.2 eV is 1.5 powers of ten at 400 °C.", "100 °C": {"r²SCAN": -21.2, "r²SCAN+rVV10": -21.0, "PBEsol": -19.1, "HSE06": -22.5, "DD-PBE0": -22.7, "r²SCAN's_slowest_and_fastest_cells": [-21.8, -20.4]}, "400 °C": {"r²SCAN": -5.9, "r²SCAN+rVV10": -5.9, "PBEsol": -4.8, "HSE06": -6.7, "DD-PBE0": -6.8, "r²SCAN's_slowest_and_fastest_cells": [-6.3, -5.5]}}, "by_cell": {"cell 1": {"search": "139 pulls and 6 bands met 100 sites and 18 converged saddles, in 5,649 force calls, of which the last 4,176 gained little or nothing.", "barrier_eV": {"r²SCAN": 2.47, "r²SCAN+rVV10": 2.47, "PBEsol": 2.4, "HSE06": 2.59, "DD-PBE0": 2.6}, "r²SCAN": {"lowest_site": {"film's_bonds_changed": "none", "neighbours_Å": "O 2.03, O 2.07, Zn 2.60", "guest's_Bader_charge_e": 0.47, "cell's_moment_μB": 0, "film's_strain_energy_eV": 0.73, "atoms_within_3.6_Å_of_the_guest_xyz": "O 0.78 -0.07 -1.87; O -1.24 0.32 1.62; Zn -1.29 -2.21 -0.42; O -2.60 1.05 -0.58; Si -2.73 0.26 0.84; Si 0.77 1.50 -2.33; O 1.76 -2.49 0.00; O 1.55 1.49 2.17; O 1.75 2.28 -1.30; O -2.91 -1.35 0.63; O -1.65 -1.62 -2.32; O 3.19 -0.10 0.79; O 1.59 -1.08 2.73; O -0.87 -2.90 1.42; Zn -0.33 1.36 3.05; O -0.68 2.18 -2.49; Si 2.52 0.18 2.25; O -0.39 3.30 0.61; Zn 3.16 1.09 -0.72; Zn -1.70 2.93 -0.94; Zn 1.20 -2.78 1.83"}, "highest_top": {"distance_from_the_lowest_site_Å": 9.1, "film's_bonds_changed_since_then": {"broken": {"Zn–O": 8}, "made": {"Zn–O": 7}}, "neighbours_Å": "O 2.21, O 2.26, Zn 2.54, O 2.60, Zn 2.62, Zn 2.73", "guest's_Bader_charge_e": 0.5, "cell's_moment_μB": 0, "film's_strain_energy_eV": 1.88, "atoms_within_3.6_Å_of_the_guest_xyz": "O -1.25 -1.71 -0.63; O 1.36 1.75 -0.42; Zn -2.10 1.36 0.44; O 2.53 -0.58 0.11; Zn 1.52 0.52 -2.07; O -0.30 0.81 -2.55; Zn -1.30 -1.95 1.39; O 0.52 1.28 2.40; O -2.49 -0.21 1.43; Zn 0.49 -2.56 -1.27; O 1.03 -2.63 0.67; O -0.98 2.94 0.29; Si 0.59 3.17 -0.14; Zn 2.96 1.18 0.63; O 1.54 -1.46 -2.49; Si 2.52 -1.95 0.92; O -0.51 -1.28 3.03; Si -2.55 -1.84 -1.70; Zn -1.03 0.53 3.40"}, "hops": [{"top_eV": 1.47, "neighbours_at_the_top_Å": "O 2.03, O 2.17, Zn 2.75, Zn 2.77", "next_site_eV": 1.14, "neighbours_there_Å": "O 1.99, O 2.02, Zn 2.67, Zn 2.77", "guest_moves_Å": 1.4, "film's_largest_move_Å": 1.8, "lesser_sites_passed": 2}, {"top_eV": 2.42, "top_is": "the highest point of a pull or a band, as no saddle converged", "neighbours_at_the_top_Å": "O 2.11, O 2.29, O 2.38, Zn 2.46, O 2.52, O 2.56, Zn 2.60", "next_site_eV": 0.63, "neighbours_there_Å": "O 1.96, O 2.03, Zn 2.69, Zn 2.75", "guest_moves_Å": 2.9, "film's_largest_move_Å": 1.6, "lesser_sites_passed": 2}, {"top_eV": 1.5, "neighbours_at_the_top_Å": "O 1.99, O 2.27, O 2.37, Zn 2.67, Zn 2.94", "next_site_eV": 1.24, "neighbours_there_Å": "O 1.95, O 2.05, Zn 2.68, Zn 2.87", "guest_moves_Å": 1.2, "film's_largest_move_Å": 0.6}, {"top_eV": 2.19, "neighbours_at_the_top_Å": "O 2.03, O 2.32, O 2.43, Zn 2.69, Zn 2.96", "next_site_eV": 1.97, "neighbours_there_Å": "O 2.06, O 2.07, O 2.56, Zn 2.67", "guest_moves_Å": 1.3, "film's_largest_move_Å": 0.8, "lesser_sites_passed": 1}, {"top_eV": 2.17, "neighbours_at_the_top_Å": "O 2.12, O 2.36, O 2.42, O 2.50, Si 2.61, Zn 2.68", "next_site_eV": 0.95, "neighbours_there_Å": "O 2.05, O 2.11, Zn 2.80, Zn 2.90", "guest_moves_Å": 1.5, "film's_largest_move_Å": 1.2, "lesser_sites_passed": 2}, {"top_eV": 2.47, "neighbours_at_the_top_Å": "O 2.21, O 2.26, Zn 2.54, O 2.60, Zn 2.62, Zn 2.73", "next_site_eV": 1.39, "neighbours_there_Å": "O 2.01, O 2.05, Zn 2.91", "guest_moves_Å": 2.6, "film's_largest_move_Å": 1.7}], "film's_bonds_changed_at_the_end": {"broken": {"Zn–O": 9}, "made": {"Zn–O": 11}}, "lasting_change_in_the_film_eV": 0.8}}, "cell 2": {"search": "5 paths that a learned potential proposed, 179 pulls and 11 bands met 152 sites and 28 converged saddles, in 7,703 force calls, of which the last 3,669 gained little or nothing.", "barrier_eV": {"r²SCAN": 2.58, "r²SCAN+rVV10": 2.57, "PBEsol": 2.36, "HSE06": 2.67, "DD-PBE0": 2.67}, "r²SCAN": {"lowest_site": {"film's_bonds_changed": {"broken": {"Zn–O": 12}, "made": {"Zn–O": 8}}, "neighbours_Å": "O 2.03, O 2.06", "guest's_Bader_charge_e": 0.48, "cell's_moment_μB": 0, "highest_filled_level": {"over_the_film's_valence_edge_eV": 0.14, "share_on_the_guest": 0.61}, "film's_strain_energy_eV": 1.4, "atoms_within_3.6_Å_of_the_guest_xyz": "O 0.91 -1.59 0.89; O -0.97 1.58 -0.91; O -0.22 1.50 2.57; Si -0.13 -2.67 1.53; O 0.53 -0.69 -3.03; O 2.89 -0.88 -1.14; Si -0.19 2.94 -1.33; Zn -2.88 1.45 -0.28; Zn -2.50 -2.03 -0.42; O -1.36 -2.25 -2.02; Zn 2.99 -1.47 0.72; O -3.38 -0.38 0.23; O -0.91 -1.86 2.73; O -1.19 -3.22 0.45; Zn -0.15 -0.22 3.46; O 2.83 -0.11 2.16; Zn 1.84 -1.98 -2.35; O 2.04 2.61 1.38"}, "highest_top": {"distance_from_the_lowest_site_Å": 3.7, "film's_bonds_changed_since_then": {"broken": {"Zn–O": 9}, "made": {"Zn–O": 11}}, "neighbours_Å": "O 2.04, O 2.41, O 2.49, Zn 2.58, Zn 2.63", "guest's_Bader_charge_e": 0.43, "cell's_moment_μB": 0, "highest_filled_level": {"over_the_film's_valence_edge_eV": 0.18, "share_on_the_guest": 0.48}, "film's_strain_energy_eV": 2.58, "atoms_within_3.6_Å_of_the_guest_xyz": "O -1.45 0.70 -1.25; O 0.28 -1.76 1.63; O 2.46 0.29 0.27; Zn -0.69 -1.68 -1.84; Zn 1.77 -0.38 1.91; O 1.23 -1.42 -2.14; Si -1.58 2.25 -0.85; O -2.14 -1.98 -0.56; O -1.22 2.64 0.70; O 0.67 0.97 2.90; O -1.95 -0.39 2.72; Si -1.05 -1.76 2.68; Zn -1.07 2.02 2.60; Si 3.05 1.69 -0.24; O 2.16 2.30 -1.53; O -0.52 3.10 -1.74"}, "hops": [{"top_eV": 2.33, "neighbours_at_the_top_Å": "O 2.01, O 2.02, Zn 2.37", "next_site_eV": 1.84, "neighbours_there_Å": "O 1.99, O 2.06, Zn 2.60, Zn 2.76", "guest_moves_Å": 3.6, "film's_largest_move_Å": 1.9, "lesser_sites_passed": 6}, {"top_eV": 2.58, "neighbours_at_the_top_Å": "O 2.04, O 2.41, O 2.49, Zn 2.58, Zn 2.63", "next_site_eV": 2.01, "neighbours_there_Å": "O 1.98, O 2.06, Zn 2.56, Zn 2.58", "guest_moves_Å": 1.5, "film's_largest_move_Å": 0.3}, {"top_eV": 2.52, "neighbours_at_the_top_Å": "O 2.05, O 2.39, O 2.44, Zn 2.63, Zn 2.97", "next_site_eV": 0.82, "neighbours_there_Å": "O 1.95, O 2.01, Zn 2.66, Zn 2.95", "guest_moves_Å": 4.2, "film's_largest_move_Å": 1.8, "lesser_sites_passed": 3}, {"top_eV": 2.51, "neighbours_at_the_top_Å": "O 2.15, O 2.38, O 2.52, O 2.53, Zn 2.72, Zn 2.82, Zn 2.85", "next_site_eV": 1.35, "neighbours_there_Å": "O 2.00, O 2.03, O 2.62, Zn 2.73, Zn 2.77, Zn 2.92", "guest_moves_Å": 4.8, "film's_largest_move_Å": 1.4, "lesser_sites_passed": 5}, {"top_eV": 1.94, "neighbours_at_the_top_Å": "O 2.05, O 2.21, O 2.34, Zn 2.66, Zn 2.73", "next_site_eV": 1.5, "neighbours_there_Å": "O 1.99, O 2.01, Zn 2.61, Zn 2.76, Zn 3.00", "guest_moves_Å": 0.9, "film's_largest_move_Å": 1.2}, {"top_eV": 2.41, "neighbours_at_the_top_Å": "O 2.02, O 2.32, O 2.38, Zn 2.56, Si 2.59, Zn 2.71, Zn 3.00", "next_site_eV": 2.06, "neighbours_there_Å": "O 1.99, O 2.02, Zn 2.48, Zn 2.91", "guest_moves_Å": 1.3, "film's_largest_move_Å": 0.8}], "film's_bonds_changed_at_the_end": {"broken": {"Zn–O": 11}, "made": {"Zn–O": 15}}, "lasting_change_in_the_film_eV": -0.64}}}, "doubts": ["Some of these results are doubtful; see the notes after them."], "notes_on_the_results": {"doubts": ["In cell 1 the guest leaves the film damaged, so a lower way probably exists, which may be a collective one."]}, "run_times": ["further relaxations at one charge, in r²SCAN at the searches' cutoff, in our DFT code, 2 runs (113 atoms): 69 to 81 s each on one H100.", "a stretch of the search for hops, in r²SCAN at the searches' cutoff, in our DFT code, 3 runs (113 atoms): 381 to 614 s each on one H100.", "single points in r²SCAN, with the search for lower states, in our DFT code, 8 runs (112 to 113 atoms): 55 to 438 s each on 8 vCPUs (AMD EPYC 9755).", "single points in r²SCAN, then r²SCAN+rVV10, then PBEsol, with the search for lower states, in our DFT code, 6 runs (113 atoms): 113 to 164 s each on 8 vCPUs (AMD EPYC 9755).", "single points in HSE06, then DD-PBE0, with the search for lower states, in our DFT code, 6 runs (113 atoms): 16 to 26 s each on one H100.", "relaxations of the film with the guest taken out, in r²SCAN at the searches' cutoff, in our DFT code, 2 runs (112 atoms): 205 to 288 s each on 4 vCPUs (AMD EPYC 9755).", "searches for saddles and their ends with a learned potential, and not DFT, 2 runs (113 atoms): 511 to 671 s each on one shared H100.", "saddles from proposed paths, in r²SCAN at the searches' cutoff, in our DFT code (113 atoms): 96 s on one H100."]}